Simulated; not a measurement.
{"formula": "Co3MnTe4", "space_group": "P-43m", "property": "magnetic moments under pressure", "method": {"name": "r²SCAN, from cells of slightly less and more volume with the shape and atoms relaxed, at 0 K", "program": "dft", "known_error": "In our tests of r²SCAN on three strongly magnetic metals, the net moment's fall with pressure was within 12% of the measured one in two of them, but three times too small in YFe₂, and in 29 crystals whose d ln m/d ln V was 1 or more, another meta-GGA found no magnetic order in half, and typically differed by a factor of two in the rest."}, "notes": ["The values leave out spin–orbit coupling.", "The remaining notes are on the crystal's structure and ground state.", "r²SCAN can give a metal moments that are too large, or that the real one lacks, and can choose the wrong order.", "r²SCAN puts the magnetic metals Cr, Fe and Co too low in energy beside many of their compounds, so this crystal's energy above the hull may be too high."], "caution": "The crystal's structure or ground state is in some doubt; see the notes after the results.", "values": {"log_moment_slope_with_log_volume": 0.4, "hydrostatic_bulk_modulus_GPa": 26.8}, "structure": {"cell": {"a": 5.941}, "sites": [["Co", "3c", 0, 0.5, 0.5], ["Mn", "1b", 0.5, 0.5, 0.5], ["Te", "4e", 0.2405, 0.2405, 0.2405]], "relaxed_in": "r²SCAN", "starting_structure": "a guess, made by putting other elements into a known structure and scaling its cell"}, "ground_state": {"method": "r²SCAN", "program": "dft", "energy_above_hull_meV_per_atom": 125, "magnetic_order": "antiferromagnetic"}, "notes_on_the_results": {"notes": ["With 2% less and more volume (steps of 0.02 in ln V), and the shape and atoms relaxed, in the same magnetic order, the pressure changes by +0.56 and −0.52 GPa, which is a bulk modulus of 26.8 GPa.", "The integral of the spin density's size, which is 1.46 μB per atom, changes by −0.83% when squeezed and by +0.76% when stretched, so d ln m/d ln V is 0.40.", "The remaining notes are on the crystal's structure and ground state.", "Started from a learned potential's guess instead, DFT relaxes the crystal into another form, with space group Cm and 25.76 Å³ per atom, which is 6 meV per atom lower, and which the energy above the hull doesn't count.", "In its magnetic order, a distortion strains the crystal by up to 2.2% and shifts atoms by up to 0.08 Å, which is averaged out in the structure that is given.", "The ground state's bands, in r²SCAN, touch or overlap only slightly, and that functional can close a real gap."]}, "run_times": {"this_property": ["r²SCAN relaxation in a fixed cell, 8 runs (16 atoms, 216 k-points, spin-polarised): from 41 s (1 step) to 1.9 min (4 steps) on 16 vCPUs (AMD EPYC), summing to 8.8 min."]}}